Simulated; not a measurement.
{"formula": "C13H21Cl2Ir", "space_group": "P-1", "property": "Mössbauer parameters", "of": {"nucleus": "193Ir"}, "method": {"name": "r²SCAN+rVV10", "program": "dft", "known_error": "These runs use's own PAW data, which differ from the ground state's."}, "notes": ["Spin–orbit coupling is left out, which can move the gradients at and beside Ir. In our tests it moved some heavy elements' by next to nothing, and Bi's in Bi₂Se₃ by over half.", "Where the asymmetry is near 1, the signs and Vzz's axis say little.", "The remaining notes are on the crystal's structure and ground state.", "In a crystal of molecules, the gap in r²SCAN+rVV10 was typically 35 to 45% narrower than by G₀W₀ in our tests.", "With spin–orbit coupling a gap in r²SCAN+rVV10 is usually too narrow, so it needn't be nearer the real one than the gap without."], "values": {"sites": {"Ir": {"isomer_shift_mm_per_s": -1.61, "quadrupole_splitting_mm_per_s": 4.04, "Vzz_1e21_V_per_m2": 23.5, "asymmetry": 0.85, "Vzz_axis": "at 38° to its shortest bond (to C)"}}}, "structure": {"cell": {"a": 8.286, "b": 8.986, "c": 9.551, "alpha": 103.03, "beta": 98.6, "gamma": 100.56}, "sites": [["Ir", "2i", 0.1859, 0.1013, 0.1521], ["C", "2i", 0.0302, 0.2225, 0.4886], ["C", "2i", 0.0518, 0.4225, 0.2521], ["C", "2i", 0.1956, 0.3438, 0.2495], ["C", "2i", 0.2209, 0.2702, 0.5044], ["C", "2i", 0.2495, 0.3969, 1.0029], ["C", "2i", 0.2706, 0.2692, 0.3572], ["C", "2i", 0.2854, 0.3331, 0.1324], ["C", "2i", 0.2898, 0.437, 0.6041], ["C", "2i", 0.294, 0.1566, 0.5791], ["C", "2i", 0.4142, 0.22, 0.3039], ["C", "2i", 0.4186, 0.2537, 0.1638], ["C", "2i", 0.4604, 0.8548, 0.6268], ["C", "2i", 0.4587, 0.7797, 0.9308], ["H", "2i", 0.0176, 0.8958, 0.5829], ["H", "2i", 0, 0.2224, 0.5962], ["H", "2i", 0.0361, 0.6996, 0.5567], ["H", "2i", 0.0473, 0.4877, 0.1687], ["H", "2i", 0.0676, 0.6618, 0.7697], ["H", "2i", 0.0652, 0.5057, 0.3579], ["H", "2i", 0.1226, 0.3436, 0.9398], ["H", "2i", 0.2399, 0.152, 0.676], ["H", "2i", 0.2395, 0.5246, 0.5595], ["H", "2i", 0.2617, 0.5237, 0.0398], ["H", "2i", 0.2564, 0.4428, 0.7113], ["H", "2i", 0.2615, 0.0385, 0.5061], ["H", "2i", 0.3373, 0.3747, 0.9305], ["H", "2i", 0.3495, 0.6816, 0.9021], ["H", "2i", 0.3862, 0.7753, 0.5239], ["H", "2i", 0.3745, 0.8842, 0.6992], ["H", "2i", 0.4263, 0.4685, 0.6199], ["H", "2i", 0.4296, 0.1932, 0.6153], ["H", "2i", 0.4127, 0.8829, 0.9192], ["H", "2i", 0.4795, 0.0381, 0.3966], ["H", "2i", 0.4872, 0.2018, 0.9536], ["Cl", "2i", 0.1196, 0.9815, 0.8858], ["Cl", "2i", 0.1958, 0.8465, 0.186]], "relaxed_in": "r²SCAN+rVV10", "starting_structure": "a measured one from the Crystallography Open Database"}, "ground_state": {"method": "r²SCAN+rVV10", "program": "dft", "energy_above_hull_meV_per_atom": 65, "magnetic_order": "none"}, "notes_on_the_results": {"notes": ["The parameters are for atoms at rest. Velocities are for the γ ray of 73 keV. The splitting has the sign of eQVzz, for the ground level's tabulated quadrupole moment Q of +751 mb (Stone, IAEA, INDC(NDS)-0833, 2021).", "By Löwdin's projections in the DFT code, Ir's d orbitals hold 7.65 electrons, and dxy + dx²−y² − (dxz + dyz)/2 − dz² is +0.59, with z along the axis of Vzz. These counts move charge from anions to cations, so they compare only between sites with like neighbours, and to about 0.03 electron. A positive imbalance makes Vzz more positive, but uneven p orbitals, which aren't counted, often outweigh it.", "The isomer shift is against Ir metal, from the density at the nucleus by a straight line that is fitted to the measured shifts of 7 sites. So few sites make the known error itself unsure, and five of them are complex ions, which we calculated in salts of our own choice."]}, "run_times": {"this_property": ["r²SCAN+rVV10 single point with electric field gradients (74 atoms, 60 k-points): 98 s on 4 vCPUs (Intel Xeon).", "r²SCAN+rVV10 single point (74 atoms, 60 k-points): 43 s on 16 vCPUs (AMD EPYC).", "Together these used 18 vCPU-minutes."]}}